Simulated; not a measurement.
{"formula": "LaCuOS", "space_group": "P4/nmm", "property": "vacancy", "of": {"defect": "La vacancy", "charge": 0, "ends_as": "another defect, in which one Cu atom has left its own site and ends 1.1 Å from the empty one"}, "method": {"name": "r²SCAN supercell, relaxed in a fixed cell", "program": "dft", "known_error": "In 25 pure metals the vacancy's energy was 0.3 eV from the measured one on average and up to 1.1 eV off, and five vacancies other than O's in compounds with a gap were 0.2 to 1.1 eV too low; no alloy or metallic compound was checked, and of magnetic compounds only two oxides, whose O vacancies were 0.3 and 0.9 eV too high."}, "notes": ["It is in a supercell of 64 atoms that repeats every 11.3 Å.", "In the compound the chemical potential of La is at most its element's, and wherever it is lower, the vacancy costs less by as much.", "Only the neutral defect was calculated, though in a crystal with a gap a charged one may cost less.", "The remaining notes are on the crystal's structure and ground state.", "r²SCAN puts Cu's and Ag's filled d levels too high, so such a compound's gap is typically 0.6 to 1.1 eV too narrow, and can close."], "caution": "Some of these results are doubtful; see the notes after them.", "structure": {"origin_choice": 2, "cell": {"a": 3.98, "c": 8.536}, "sites": [["La", "2c", 0.25, 0.25, 0.3515], ["Cu", "2a", 0.75, 0.25, 0], ["O", "2b", 0.75, 0.25, 0.5], ["S", "2c", 0.25, 0.25, 0.8419]], "relaxed_in": "r²SCAN", "starting_structure": "a measured one from the Crystallography Open Database"}, "values": {"formation_energy_with_its_atom_put_in_its_element_eV": 7.8, "the_same_with_no_atom_moved_eV": 11.37, "element_as": "double hcp La (space group P6_3/mmc)", "change_of_net_moment_muB": 1.0}, "ground_state": {"method": "r²SCAN", "program": "dft", "energy_above_hull_meV_per_atom": 0, "magnetic_order": "none"}, "notes_on_the_results": {"notes": ["Relaxing moves the nearest atoms: 4 O by 0.02 Å inwards. The distances that shorten by 0.4 Å or more, to under 3.6 Å, are 2 Cu–La from 5.88 to 3.20 Å, 2 Cu–La from 7.10 to 3.21 Å, 2 Cu–O from 5.11 to 1.95 Å, 1 Cu–O from 5.84 to 1.95 Å, 1 Cu–O from 4.27 to 1.95 Å, 1 Cu–Cu from 3.98 to 2.76 Å and 1 more, which may include new bonds. Further out, 3 Cu move by 0.8 to 4.5 Å.", "The crystal's gap in r²SCAN is 1.93 eV, and the vacancy leaves 1.0 empty states in it, about 1.1 eV above the valence band, and 2.0 holes in the valence band or near it. Electrons or holes crowd the band of so small a cell, and an estimate of that, 0.07 eV, has been taken off the energy.", "Many real oxides, nitrides and halides trap a hole on one or two anions beside a cation's vacancy, and a functional without exact exchange tends to spread it. So such a vacancy's empty levels may lie much deeper in the gap, and nothing here shows that it is a shallow acceptor.", "A learned potential (PET-OMat) gave DFT its first guess, and found no other low minimum by pushing the atoms around this vacancy. Two further starting structures for DFT had a new bond between two of the vacancy's anions, or one anion moved into the empty site. Those gave no clearly lower form. The potential also relaxed nearby atoms of other elements into the empty site. Only its lowest result was a further starting structure for DFT, with one Cu moved in from 3.6 Å away. That led to the lowest form, in which that Cu ends 1.1 Å from the site. No run began with a new bond between the anions around the site that the Cu left, which might lower the form with the moved Cu. A form with the site still empty could persist behind a barrier, which wasn't calculated. Such a search can miss a still lower form. Also relaxed: the same site from its first guess, 1.64 eV higher (its largest move is O's 0.23 Å); the same site from a starting structure with bonded anions, 3.92 eV higher (its largest move is O's 0.67 Å and its shortest new contact is O–O at 1.48 Å). Part of that comparison is only on the relaxation's coarser k-points."]}, "run_times": {"this_property": ["The learned potential PET-OMat, relaxations of a supercell with a vacancy (63 atoms, 1 defect position): 33 s on 16 vCPUs (AMD EPYC).", "r²SCAN relaxation in a fixed cell, 3 runs (63 atoms, 2×2×2 k-mesh): from 25 s (5 steps) to 92 s (12 steps) on 16 vCPUs (AMD EPYC), summing to 2.7 min.", "r²SCAN single point, 7 runs (63 atoms): from 22 s (16 k-points) to 51 s (2×2×2 k-mesh, spin-polarised) on 16 vCPUs (AMD EPYC), summing to 4.3 min.", "r²SCAN single point, 3 runs: from 6 s (8 atoms, 64 k-points) to 38 s (63 atoms, 2×2×2 k-mesh) on 4 vCPUs (AMD EPYC), summing to 53 s.", "r²SCAN relaxation in a fixed cell, 3 runs (2×2×2 k-mesh): from 5.0 min (64 atoms, 7 steps) to 8.9 min (63 atoms, spin-polarised, 7 steps) on 4 vCPUs (Intel Xeon), summing to 19 min.", "r²SCAN single point, 7 runs (63 atoms, spin-polarised): from 1.8 min to 14 min (both of those: 2×2×2 k-mesh) on 4 vCPUs (Intel Xeon), summing to 44 min.", "Together these used 6.3 vCPU-hours.", "Its runs, timed or not, include those on the perfect crystal, but not any shared ones behind its element's energy.", "Besides those, the learned potential PET-OMat, relaxations with an atom of another element moved into the empty site: 4 min on 16 vCPUs (AMD EPYC), for 64 vacancies at once."]}}